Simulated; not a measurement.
{"series": "A free film of polar orthorhombic (Pca2₁) ZrO2 with (011) faces, 8 layers of cations thick, at its crystal's own lattice, with n × (OH⁻ added on the polarisation's positive face and H⁺ added on its negative one) in the cell", "what_changes": "the number n", "about": "These values are gathered from the members' own records, and the series may have further members that aren't given here. A pair of members is compared in the methods that have both. The methods disagree on it if two put it in opposite orders, each by more than any stated margin, and it's otherwise too close to tell if one is within that margin. Signs are counted likewise. A percentage is null where the mean size is within the margin. Agreement between methods doesn't show that they're right.", "quantities": [{"quantity": "the film's energy over the compound's usual crystal, against free H2O at 0 K, in meV per cation", "methods_and_checks": ["Single points, in VASP unless another code is named, on r²SCAN+rVV10 structures that the learned potential PET-MAD searched, at 0 K with static nuclei. One-shot HSE06 is HSE06's energy and levels on r²SCAN+rVV10's orbitals, without self-consistency. It hasn't been checked against measurements. A search with twice the effort, from another seed, found a lower form, by over 0.02 J/m², in 3 of 34 films with an ending or moved ions that keep their phase. The largest gain was 0.09 J/m², or 8% of their mean surface energy. The records give the forms so found, but a film with no such start may have missed as much."], "members": [{"member": "n = 1", "note": "The bare film that its change counts from is only metastable, 0.37 J/m² over one that has left the phase, in r²SCAN+rVV10.", "r²SCAN+rVV10": 430.0, "r²SCAN": 382.6, "PBEsol": 361.9, "LDA": 397.3, "one-shot HSE06": 371.9, "HSE06": 371.5}, {"member": "n = 2", "note": "A film that we count as having left this phase is 0.02 J/m² lower in r²SCAN+rVV10. Its faces have over 11 μC/cm² of uncancelled charge. The bare film that its change counts from is only metastable, 0.37 J/m² over one that has left the phase, in r²SCAN+rVV10. It seems to have split into two opposed polar domains, so no shift is given.", "r²SCAN+rVV10": 362.6, "r²SCAN": 338.5, "PBEsol": 317.9, "LDA": 312.3, "one-shot HSE06": 356.9, "HSE06": 356.5}], "agreement": {"margin": 3.0, "all methods": {"on_each_member's_sign": {"agree": 2, "disagree": 0}, "on_each_pair's_order": {"agree": 1, "disagree": 0}}, "r²SCAN against r²SCAN+rVV10": {"on_each_member's_sign": {"agree": 2, "disagree": 0}, "on_each_pair's_order": {"agree": 1, "disagree": 0}, "mean_difference": -35.8, "mean_absolute_difference_as_percent_of_the_mean_size": 9.0, "mean_absolute_difference_in_changes_between_members_as_percent_of_their_mean_size": 34.6}, "PBEsol against r²SCAN+rVV10": {"on_each_member's_sign": {"agree": 2, "disagree": 0}, "on_each_pair's_order": {"agree": 1, "disagree": 0}, "mean_difference": -56.4, "mean_absolute_difference_as_percent_of_the_mean_size": 14.2, "mean_absolute_difference_in_changes_between_members_as_percent_of_their_mean_size": 34.7}, "LDA against r²SCAN+rVV10": {"on_each_member's_sign": {"agree": 2, "disagree": 0}, "on_each_pair's_order": {"agree": 1, "disagree": 0}, "mean_difference": -41.5, "mean_absolute_difference_as_percent_of_the_mean_size": 10.5, "mean_absolute_difference_in_changes_between_members_as_percent_of_their_mean_size": 26.1}, "one-shot HSE06 against r²SCAN+rVV10": {"on_each_member's_sign": {"agree": 2, "disagree": 0}, "on_each_pair's_order": {"agree": 1, "disagree": 0}, "mean_difference": -31.9, "mean_absolute_difference_as_percent_of_the_mean_size": 8.0, "mean_absolute_difference_in_changes_between_members_as_percent_of_their_mean_size": 77.7}, "HSE06 against r²SCAN+rVV10": {"on_each_member's_sign": {"agree": 2, "disagree": 0}, "on_each_pair's_order": {"agree": 1, "disagree": 0}, "mean_difference": -32.3, "mean_absolute_difference_as_percent_of_the_mean_size": 8.2, "mean_absolute_difference_in_changes_between_members_as_percent_of_their_mean_size": 77.7}}}, {"quantity": "the film's gap, in eV", "methods_and_checks": ["Single points, in VASP unless another code is named, on r²SCAN+rVV10 structures that the learned potential PET-MAD searched, at 0 K with static nuclei. One-shot HSE06 is HSE06's energy and levels on r²SCAN+rVV10's orbitals, without self-consistency. The crystals' ionisation energies in HSE06, one-shot or self-consistent, against 9 from photoemission on oxides and GaN: 7% off on average (our mark is 10%), and 3 are too large in size; the changes between them are 71% off (mark 50%), and 24 of 27 go the right way. This missed our marks. A search with twice the effort, from another seed, found a lower form, by over 0.02 J/m², in 3 of 34 films with an ending or moved ions that keep their phase. The largest gain was 0.09 J/m², or 8% of their mean surface energy. The records give the forms so found, but a film with no such start may have missed as much. With hydrogen on the faces, the levels depend on which of several nearly tied arrangements is lowest. In 33 of our first 94 watered films with several forms, those within 0.1 eV of each other differed by over 0.5 eV in the vacuum's step, and by up to 1.9 eV, or 30% of an ionisation energy. One-shot gaps are wider than self-consistent ones by 10% in TiO2, 32% in CeO2, and within 5% of them in our other compounds that had both."], "members": [{"member": "n = 1", "note": "The bare film that its change counts from is only metastable, 0.37 J/m² over one that has left the phase, in r²SCAN+rVV10.", "r²SCAN+rVV10": 3.82, "one-shot HSE06": 5.01, "HSE06": 4.79}, {"member": "n = 2", "note": "A film that we count as having left this phase is 0.02 J/m² lower in r²SCAN+rVV10. Its faces have over 11 μC/cm² of uncancelled charge. The bare film that its change counts from is only metastable, 0.37 J/m² over one that has left the phase, in r²SCAN+rVV10. It seems to have split into two opposed polar domains, so no shift is given.", "r²SCAN+rVV10": 3.79, "one-shot HSE06": 4.92, "HSE06": 4.67}], "agreement": {"margin": 0.05, "all methods": {"on_each_member's_sign": {"agree": 2, "disagree": 0}, "on_each_pair's_order": {"agree": 0, "disagree": 0, "too_close_to_tell": 1}}, "one-shot HSE06 against r²SCAN+rVV10": {"on_each_member's_sign": {"agree": 2, "disagree": 0}, "on_each_pair's_order": {"agree": 0, "disagree": 0, "too_close_to_tell": 1}, "mean_difference": 1.16, "mean_absolute_difference_as_percent_of_the_mean_size": 30.5, "mean_absolute_difference_in_changes_between_members_as_percent_of_their_mean_size": null}, "HSE06 against r²SCAN+rVV10": {"on_each_member's_sign": {"agree": 2, "disagree": 0}, "on_each_pair's_order": {"agree": 0, "disagree": 0, "too_close_to_tell": 1}, "mean_difference": 0.925, "mean_absolute_difference_as_percent_of_the_mean_size": 24.3, "mean_absolute_difference_in_changes_between_members_as_percent_of_their_mean_size": null}}}, {"quantity": "the energy of the change from the bare film, against free H2O at 0 K, in eV for each pair of charges", "methods_and_checks": ["Single points, in VASP unless another code is named, on r²SCAN+rVV10 structures that the learned potential PET-MAD searched, at 0 K with static nuclei. One-shot HSE06 is HSE06's energy and levels on r²SCAN+rVV10's orbitals, without self-consistency. It hasn't been checked against measurements. A search with twice the effort, from another seed, found a lower form, by over 0.02 J/m², in 3 of 34 films with an ending or moved ions that keep their phase. The largest gain was 0.09 J/m², or 8% of their mean surface energy. The records give the forms so found, but a film with no such start may have missed as much."], "members": [{"member": "n = 1", "note": "The bare film that its change counts from is only metastable, 0.37 J/m² over one that has left the phase, in r²SCAN+rVV10.", "r²SCAN+rVV10": -2.824, "r²SCAN": -2.661, "PBEsol": -2.476, "LDA": -2.794, "one-shot HSE06": -2.449, "HSE06": -2.451}, {"member": "n = 2", "note": "A film that we count as having left this phase is 0.02 J/m² lower in r²SCAN+rVV10. Its faces have over 11 μC/cm² of uncancelled charge. The bare film that its change counts from is only metastable, 0.37 J/m² over one that has left the phase, in r²SCAN+rVV10. It seems to have split into two opposed polar domains, so no shift is given.", "r²SCAN+rVV10": -1.952, "r²SCAN": -1.683, "PBEsol": -1.59, "LDA": -2.078, "one-shot HSE06": -1.345, "HSE06": -1.346}], "agreement": {"margin": 0.03, "all methods": {"on_each_member's_sign": {"agree": 2, "disagree": 0}, "on_each_pair's_order": {"agree": 1, "disagree": 0}}, "r²SCAN against r²SCAN+rVV10": {"on_each_member's_sign": {"agree": 2, "disagree": 0}, "on_each_pair's_order": {"agree": 1, "disagree": 0}, "mean_difference": 0.216, "mean_absolute_difference_as_percent_of_the_mean_size": 9.0, "mean_absolute_difference_in_changes_between_members_as_percent_of_their_mean_size": 12.2}, "PBEsol against r²SCAN+rVV10": {"on_each_member's_sign": {"agree": 2, "disagree": 0}, "on_each_pair's_order": {"agree": 1, "disagree": 0}, "mean_difference": 0.355, "mean_absolute_difference_as_percent_of_the_mean_size": 14.9, "mean_absolute_difference_in_changes_between_members_as_percent_of_their_mean_size": 1.6}, "LDA against r²SCAN+rVV10": {"on_each_member's_sign": {"agree": 2, "disagree": 0}, "on_each_pair's_order": {"agree": 1, "disagree": 0}, "mean_difference": -0.048, "mean_absolute_difference_as_percent_of_the_mean_size": 3.3, "mean_absolute_difference_in_changes_between_members_as_percent_of_their_mean_size": 17.9}, "one-shot HSE06 against r²SCAN+rVV10": {"on_each_member's_sign": {"agree": 2, "disagree": 0}, "on_each_pair's_order": {"agree": 1, "disagree": 0}, "mean_difference": 0.491, "mean_absolute_difference_as_percent_of_the_mean_size": 20.6, "mean_absolute_difference_in_changes_between_members_as_percent_of_their_mean_size": 26.6}, "HSE06 against r²SCAN+rVV10": {"on_each_member's_sign": {"agree": 2, "disagree": 0}, "on_each_pair's_order": {"agree": 1, "disagree": 0}, "mean_difference": 0.489, "mean_absolute_difference_as_percent_of_the_mean_size": 20.5, "mean_absolute_difference_in_changes_between_members_as_percent_of_their_mean_size": 26.7}}}, {"quantity": "the vacuum's level beside the polarisation's negative face, over that beside its positive one, in eV", "methods_and_checks": ["Single points, in VASP unless another code is named, on r²SCAN+rVV10 structures that the learned potential PET-MAD searched, at 0 K with static nuclei. One-shot HSE06 is HSE06's energy and levels on r²SCAN+rVV10's orbitals, without self-consistency. It hasn't been checked against measurements. A search with twice the effort, from another seed, found a lower form, by over 0.02 J/m², in 3 of 34 films with an ending or moved ions that keep their phase. The largest gain was 0.09 J/m², or 8% of their mean surface energy. The records give the forms so found, but a film with no such start may have missed as much. With hydrogen on the faces, the levels depend on which of several nearly tied arrangements is lowest. In 33 of our first 94 watered films with several forms, those within 0.1 eV of each other differed by over 0.5 eV in the vacuum's step, and by up to 1.9 eV, or 30% of an ionisation energy."], "members": [{"member": "n = 1", "note": "The bare film that its change counts from is only metastable, 0.37 J/m² over one that has left the phase, in r²SCAN+rVV10.", "r²SCAN+rVV10": -1.14, "r²SCAN": -1.15, "PBEsol": -0.99, "LDA": -0.96}, {"member": "n = 2", "note": "A film that we count as having left this phase is 0.02 J/m² lower in r²SCAN+rVV10. Its faces have over 11 μC/cm² of uncancelled charge. The bare film that its change counts from is only metastable, 0.37 J/m² over one that has left the phase, in r²SCAN+rVV10. It seems to have split into two opposed polar domains, so no shift is given.", "r²SCAN+rVV10": -0.56, "r²SCAN": -0.56, "PBEsol": -0.51, "LDA": -0.51}], "agreement": {"margin": 0.05, "all methods": {"on_each_member's_sign": {"agree": 2, "disagree": 0}, "on_each_pair's_order": {"agree": 1, "disagree": 0}}, "r²SCAN against r²SCAN+rVV10": {"on_each_member's_sign": {"agree": 2, "disagree": 0}, "on_each_pair's_order": {"agree": 1, "disagree": 0}, "mean_difference": -0.005, "mean_absolute_difference_as_percent_of_the_mean_size": 0.6, "mean_absolute_difference_in_changes_between_members_as_percent_of_their_mean_size": 1.7}, "PBEsol against r²SCAN+rVV10": {"on_each_member's_sign": {"agree": 2, "disagree": 0}, "on_each_pair's_order": {"agree": 1, "disagree": 0}, "mean_difference": 0.1, "mean_absolute_difference_as_percent_of_the_mean_size": 11.8, "mean_absolute_difference_in_changes_between_members_as_percent_of_their_mean_size": 17.2}, "LDA against r²SCAN+rVV10": {"on_each_member's_sign": {"agree": 2, "disagree": 0}, "on_each_pair's_order": {"agree": 1, "disagree": 0}, "mean_difference": 0.115, "mean_absolute_difference_as_percent_of_the_mean_size": 13.5, "mean_absolute_difference_in_changes_between_members_as_percent_of_their_mean_size": 22.4}}}]}